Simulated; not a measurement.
{"formula": "NaP15", "space_group": "P-1", "property": "point defect", "of": {"defect": "Si on P's site", "site": ["P", "2i", 0.3382, 0.6885, 0.9326]}, "method": {"name": "DD-RSH-CAM supercell at one k-point, with the atoms held where r²SCAN+rVV10 left them after a search in PBEsol, and corrected for its size", "program": "VASP 6.6.1, with our DFT code for the band gap and the permittivities, and pydefect 0.10.1 for the correction", "known_error": "Four deep acceptors' levels were 0.4 to 1.2 eV deeper than measured."}, "notes": ["Only the nearest neighbours are listed, so longer bonds may be left out.", "The remaining notes are on the crystal's structure and ground state.", "The gap in r²SCAN+rVV10 is typically 20 to 30% too narrow, by our tests."], "caution": "Some of these results are doubtful; see the notes after them.", "values": {"host_band_gap_eV": 2.19, "stable_charges": [1, 0, -1], "transition_levels": [{"charges": "+1/0", "above_valence_band_eV": 0.62, "below_conduction_band_eV": 1.57}, {"charges": "0/-1", "above_valence_band_eV": 1.03, "below_conduction_band_eV": 1.16}]}, "structure": {"cell": {"a": 6.965, "b": 9.101, "c": 11.546, "alpha": 92.58, "beta": 100.03, "gamma": 106.96}, "sites": [["Na", "2i", 0.2109, 0.2113, 0.4985], ["P", "2i", 0.0122, 0.3392, 0.9037], ["P", "2i", 0.0221, 0.4446, 0.3361], ["P", "2i", 0.0193, 0.9013, 0.1614], ["P", "2i", 0.1073, 0.9133, 0.3515], ["P", "2i", 0.1054, 0.758, 0.7959], ["P", "2i", 0.2147, 0.5945, 0.2312], ["P", "2i", 0.2582, 0.4796, 0.6703], ["P", "2i", 0.2859, 0.8635, 0.6662], ["P", "2i", 0.3074, 0.9883, 0.0942], ["P", "2i", 0.3119, 0.4533, 0.8631], ["P", "2i", 0.3382, 0.6885, 0.9326], ["P", "2i", 0.3487, 0.8082, 0.3556], ["P", "2i", 0.3765, 0.2377, 0.1354], ["P", "2i", 0.4656, 0.0804, 0.7726], ["P", "2i", 0.4937, 0.7152, 0.6716]], "relaxed_in": "r²SCAN+rVV10", "starting_structure": "a calculated one from the Materials Project"}, "ground_state": {"method": "r²SCAN+rVV10", "program": "our DFT code", "energy_above_hull_meV_per_atom": 0, "magnetic_order": "none"}, "notes_on_the_results": {"notes": ["Charges from +1 to −1 were calculated, in a supercell of 64 atoms whose images lie 9.7 Å apart. There, at one mean-value k-point, away from Γ, VASP relaxed eleven defect structures with PBEsol, and then, with r²SCAN+rVV10, the best at each charge that the defect held. A relaxation stops, often at its first step in the second functional, once it is predicted to gain under 4 meV more in the first or 8 meV in the second, and that gain is counted. One that runs out of steps may have up to 50 meV left. The size correction (after Kumagai and Oba) uses a static permittivity of 7.7 to 11.4 by axis. Of three sites it is on the one that is lowest at a charge of −1, by 0.17 and 0.35 eV in PBEsol. Its other charges were started only there, and on another site its levels may differ. Of the 15 sites that P has, only three were calculated.", "VASP then ran DD-RSH-CAM on three of the defect's structures and on the perfect cell, with the atoms held. Those are the states that were stable in r²SCAN or might become so, and the hybrid hasn't tested any other charge. The valence-band top is the perfect cell's highest level, moved by r²SCAN's step from its k-point to the true top, and the gap of 2.2 eV is DD-RSH-CAM's by our DFT code. DD-RSH-CAM's share of exact exchange falls from 100% at short range to 13% at long range, which is the inverse of the crystal's electronic permittivity, and is half way between at 0.4 Å.", "As the Fermi level rises through the gap, the defect's charge goes from +1 to 0, then −1. (+1/0) lies 0.62 eV above the valence-band top and 1.57 eV below the conduction-band bottom. (0/−1) lies 1.03 eV above the valence-band top and 1.16 eV below the conduction-band bottom.", "Counting from the valence-band top, the study from r²SCAN+rVV10's energies, in HSE06's gap of 2.0 eV, has (+1/0) at 0.52 eV; (0/−1) at 0.93 eV. That puts (+1/0) 1.53 eV and (0/−1) 1.11 eV below HSE06's conduction-band bottom. Not all of that study's levels are settled.", "At a charge of −1, it has 3 P at 2.30 to 2.37 Å, where P had 3 P at 2.20 to 2.31 Å, and lies 0.4 Å off the site. At a charge of 0, with one unpaired electron, it has 5 P at 2.30 to 2.79 Å, where P had 3 P at 2.20 to 2.31 Å, and lies 0.4 Å off the site. At a charge of +1, it has 5 P at 2.31 to 2.74 Å, where P had 3 P at 2.20 to 2.31 Å, and lies 0.5 Å off the site."]}, "run_times": {"this_property": ["Our DFT code, r²SCAN DFPT permittivity and Born charges with their ground state (32 atoms, 24 k-points, further k-points of its own for the field's response): 4.5 min on 16 vCPUs (Intel Xeon).", "Our DFT code, RPA@r²SCAN dielectric matrix at one q-point with its ground state (32 atoms, 2 k-points, 2,861 empty bands, 100 eV screening cutoff): 5.0 min on 16 vCPUs (Intel Xeon).", "Our DFT code, DD-RSH-CAM single point (32 atoms, 18 k-points): 3.1 min on 32 vCPUs (Intel Xeon).", "Our DFT code, DD-RSH-CAM's screened stand-in single point with band energies (32 atoms, 18 k-points, bands at 4 k-points): 4.5 min on 32 vCPUs (Intel Xeon).", "Our DFT code, r²SCAN single point, 2 runs (32 atoms): 8 s (18 k-points) and 24 s (72 k-points) on 16 vCPUs (AMD EPYC).", "Our DFT code, r²SCAN single point with band energies, 3 runs (32 atoms, 18 k-points): from 15 s (bands at 30 k-points) to 31 s (bands at 96 k-points) on 16 vCPUs (AMD EPYC), summing to 71 s.", "Our DFT code, HSE06 single point with band energies (32 atoms, 18 k-points, bands at 5 k-points): 4.5 min on 32 vCPUs (Intel Xeon).", "Our DFT code, r²SCAN single point with band energies (32 atoms, 30 k-points, bands at 4 k-points): 16 s on 16 vCPUs (Intel Xeon).", "Our DFT code, r²SCAN DFPT Γ-point phonons, permittivity and Born charges with their ground state (32 atoms, 24 k-points, further k-points of its own for the field's response): 4.3 min on 16 vCPUs (Intel Xeon).", "pydefect, finite-size charge corrections, 12 runs: 2 to 3 s each on 4 vCPUs (AMD EPYC), summing to 28 s.", "Its runs, timed or not, include those on the perfect crystal, and the semilocal search for the defect's structures."]}}